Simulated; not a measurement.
{"formula": "MnNi3Cu4", "space_group": "C2/m", "property": "magnetic moments under pressure", "method": {"name": "r²SCAN, from cells of slightly less and more volume with the shape and atoms relaxed, at 0 K", "program": "dft", "known_error": "In our tests of r²SCAN on three strongly magnetic metals, the net moment's fall with pressure was within 12% of the measured one in two of them, but three times too small in YFe₂, and in 29 crystals whose d ln m/d ln V was 1 or more, another meta-GGA found no magnetic order in half, and typically differed by a factor of two in the rest."}, "notes": ["The remaining notes are on the crystal's structure and ground state.", "r²SCAN can give a metal moments that are too large, or that the real one lacks, and can choose the wrong order."], "values": {"log_moment_slope_with_log_volume": 0.62, "hydrostatic_bulk_modulus_GPa": 173}, "structure": {"cell": {"a": 16.914, "b": 2.549, "c": 4.316, "beta": 103.98}, "sites": [["Mn", "2a", 0, 0, 0], ["Ni", "2d", 0, 0.5, 0.5], ["Ni", "4i", 0.3747, 0, 0.0303], ["Cu", "4i", 0.1253, 0, 0.4755], ["Cu", "4i", 0.2491, 0, 0.2482]], "relaxed_in": "r²SCAN", "starting_structure": "a calculated one from the Alexandria database"}, "ground_state": {"method": "r²SCAN", "program": "dft", "energy_above_hull_meV_per_atom": 88, "magnetic_order": "antiferromagnetic"}, "notes_on_the_results": {"notes": ["With 2% less and more volume (steps of 0.02 in ln V), and the shape and atoms relaxed, in the same magnetic order, the pressure changes by +3.64 and −3.30 GPa, which is a bulk modulus of 173 GPa. Each 1% of volume changes a by 0.32%, b by 0.37% and c by 0.31%, and the angles too.", "The integral of the spin density's size, which is 0.53 μB per atom, changes by −1.26% when squeezed and by +1.23% when stretched, so d ln m/d ln V is 0.62."]}, "run_times": {"this_property": ["r²SCAN relaxation in a fixed cell, 11 runs (16 atoms, 540 k-points, spin-polarised): from 44 s (1 step) to 3.7 min (3 steps) on 16 vCPUs, summing to 28 min."]}}